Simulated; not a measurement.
{"formula": "Ba4In6O13", "space_group": "Iba2", "property": "dielectric response", "method": {"name": "r²SCAN perturbation theory, at 0 K", "program": "dft", "known_error": "In our tests against measurements, in r²SCAN, electronic permittivities of main-group and closed-shell compounds were typically 4% too high (65 crystals), and static ones under 20 were 4% off (85, mostly measured at room temperature)."}, "notes": ["In our tests on crystals that have gaps under 1.5 eV and no Pb or Bi, the electronic permittivity was up to 40% off.", "The indices and the reflectance, at normal incidence, hold well below the gap and above the vibrations, and the polarisability is by Clausius and Mossotti's relation. A single permittivity is a mean over directions, and the single index and the reflectance follow from the mean electronic permittivity. The principal indices are listed lowest first, and the birefringence is their spread.", "Tensors have x along a and y in the plane of a and b, and a Born tensor is that of the atom at its site's listed position, with a row for each direction of the field. An element's sites are numbered in the structure's order.", "The listed frequencies are harmonic, at Γ and transverse, with each degenerate set given once. Stability away from Γ wasn't calculated.", "The static permittivity is for a cell that keeps its shape, so it leaves out any part from a piezoelectric strain.", "The remaining notes are on the crystal's structure and ground state.", "The gap of an oxide of Zn, Cd, In or tetravalent Sn in r²SCAN is often half the real one."], "caution": "Some of these results are doubtful; see the notes after them.", "values": {"static_permittivity": 17.3, "electronic_permittivity": 4.34, "ionic_permittivity": 13.0, "refractive_index": 2.08, "principal_refractive_indices": [2.064, 2.065, 2.117], "birefringence": 0.052, "reflectance_below_the_gap": 0.123, "electronic_polarisability_Å3_per_formula_unit": 45.7, "static_permittivity_tensor": [[19.8, 0, 0], [0, 15.5, 0], [0, 0, 16.5]], "electronic_permittivity_tensor": [[4.26, 0, 0], [0, 4.48, 0], [0, 0, 4.26]], "born_charges_e": [{"site": "Ba1", "mean": 2.66, "tensor": [[2.62, -0.17, 0.03], [-0.2, 2.72, -0.06], [0.07, -0.1, 2.65]]}, {"site": "Ba2", "mean": 2.67, "tensor": [[2.61, -0.12, 0], [-0.2, 2.73, 0.07], [-0.02, 0.08, 2.66]]}, {"site": "In1", "mean": 3.11, "tensor": [[3.32, -0.12, -0.11], [-0.07, 3.17, -0.08], [0.08, -0.32, 2.86]]}, {"site": "In2", "mean": 3.45, "tensor": [[3.45, 0.03, 0], [-0.05, 3.49, -0.01], [0.02, -0.06, 3.4]]}, {"site": "In3", "mean": 3.08, "tensor": [[2.9, 0.11, 0.11], [0.06, 3.07, -0.02], [0.13, 0.22, 3.26]]}, {"site": "O1", "mean": -2.34, "tensor": [[-2.71, 0.14, 0], [0.09, -1.75, 0], [0, 0, -2.58]]}, {"site": "O2", "mean": -2.38, "tensor": [[-2.59, -0.01, 0.3], [0, -2.03, -0.01], [0.32, 0.03, -2.52]]}, {"site": "O3", "mean": -2.22, "tensor": [[-1.98, -0.06, 0.25], [-0.01, -2.29, -0.17], [0.23, -0.06, -2.38]]}, {"site": "O4", "mean": -2.3, "tensor": [[-1.99, 0.04, 0.03], [0.08, -2.95, -0.04], [-0.01, -0.01, -1.97]]}, {"site": "O5", "mean": -2.23, "tensor": [[-1.8, -0.07, 0], [-0.03, -2.88, 0.18], [0, 0.18, -2.01]]}, {"site": "O6", "mean": -2.25, "tensor": [[-2.57, -0.29, -0.33], [-0.22, -2.08, 0.15], [-0.2, 0.18, -2.11]]}, {"site": "O7", "mean": -2.42, "tensor": [[-2.62, 0.01, 0.29], [0.08, -2.08, 0.04], [0.31, 0.04, -2.56]]}], "infrared_active_frequencies_cm-1": [53, 54, 61, 66, 67, 69, 71, 77, 81, 85, 86, 88, 91, 92, 92, 95, 100, 101, 106, 114, 115, 116, 116, 121, 124, 124, 132, 133, 136, 137, 142, 146, 150, 152, 155, 159, 162, 166, 168, 173, 176, 178, 181, 183, 185, 185, 191, 196, 197, 199, 199, 206, 219, 227, 228, 231, 235, 238, 242, 249, 254, 257, 259, 272, 273, 274, 276, 284, 298, 316, 324, 336, 345, 351, 357, 363, 377, 381, 392, 403, 416, 444, 460, 481, 488, 506, 510, 526, 530, 544, 550, 574, 577, 588, 594, 595, 616, 644, 651, 710, 730], "permittivity_that_each_adds": [0.01, 0.58, 0.04, 0.29, 0.14, 0.26, 0.04, 0.03, 0.0, 0.01, 0.01, 0.26, 0.0, 0.19, 0.0, 0.1, 0.01, 0.0, 0.34, 0.13, 0.0, 0.35, 0.21, 0.02, 0.07, 0.07, 0.77, 0.23, 0.94, 0.04, 0.11, 0.04, 0.08, 0.2, 0.01, 0.01, 0.05, 0.02, 0.01, 0.0, 0.62, 0.01, 0.18, 0.02, 0.0, 0.07, 0.11, 0.01, 0.55, 0.0, 0.48, 0.06, 0.29, 0.04, 0.0, 0.01, 0.01, 0.51, 0.08, 0.0, 0.72, 0.33, 0.16, 0.02, 0.0, 0.23, 0.29, 0.75, 0.0, 0.22, 0.09, 0.16, 0.26, 0.15, 0.03, 0.13, 0.0, 0.0, 0.0, 0.01, 0.06, 0.07, 0.0, 0.02, 0.0, 0.11, 0.0, 0.0, 0.02, 0.01, 0.15, 0.01, 0.01, 0.0, 0.0, 0.0, 0.0, 0.09, 0.09, 0.0, 0.0], "other_optical_frequencies_cm-1": [73, 78, 83, 92, 105, 109, 116, 120, 134, 148, 153, 165, 174, 178, 187, 192, 205, 214, 220, 231, 241, 263, 275, 331, 363, 416, 460, 473, 522, 536, 552, 566, 578, 727], "highest_polar_longitudinal_frequency_cm-1": 731}, "structure": {"cell": {"a": 11.88, "b": 21.009, "c": 5.822}, "sites": [["Ba", "8c", 0.1234, 0.3362, 0], ["Ba", "8c", 0.1313, 0.1559, 0.007], ["In", "8c", 0.1061, 0.4523, 0.5023], ["In", "8c", 0.124, 0.2471, 0.5014], ["In", "8c", 0.1284, 0.0368, 0.5635], ["O", "4a", 0, 0, 0.2895], ["O", "8c", 0.0035, 0.2404, 0.7581], ["O", "8c", 0.0774, 0.4545, 0.8696], ["O", "8c", 0.117, 0.3547, 0.4813], ["O", "8c", 0.1322, 0.1319, 0.4981], ["O", "8c", 0.2195, 0.0351, 0.8968], ["O", "8c", 0.2492, 0.2472, 0.2497]], "relaxed_in": "r²SCAN", "starting_structure": "a calculated one from the Materials Project"}, "ground_state": {"method": "r²SCAN", "program": "dft", "energy_above_hull_meV_per_atom": 32, "magnetic_order": "none"}, "notes_on_the_results": {"notes": ["The k-mesh may be coarse for the vibrations. It wasn't refined further, since a small error in their forces would change the static permittivity by under 4%.", "The least direct gap is only 0.88 eV in r²SCAN, whose gaps are usually too narrow, so the electronic permittivity and the figures that grow with it may be too large. In our tests r²SCAN's ε∞ was 7% above measurement in GaAs, but 29% in Cu₂O, whose band edge has d states.", "Of the 13.0 that the ions add to the mean permittivity, 0.94 comes from the vibration at 136 cm⁻¹ (kinetic energy 40% Ba, 37% In and 23% O). The lowest vibration that adds 0.1 or more is at 54 cm⁻¹ (50% Ba and 41% In), and adds 0.58. The polar vibrations' mean frequency, weighted by what each adds and taken over inverse squares, is 127 cm⁻¹.", "The lowest optical vibration's kinetic energy is 65% Ba and 29% In, and the highest one's 100% O."]}, "run_times": {"this_property": ["r²SCAN DFPT Γ-point phonons, permittivity and Born charges with their ground state (46 atoms, 40 k-points, 80-point k-mesh for the density and further k-points of its own for the field's response): 24 min on 16 vCPUs (AMD EPYC)."]}}